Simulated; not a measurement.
{"title": "PH₃(g) → PH₂* + H*, at the two atoms of one dimer (bare Ge and bare Sn) on otherwise H-covered Ge(001)-2×1", "sort": "dissociative adsorption", "process": "epitaxy on Ge from the vapour, or its doping, pretreatment or contamination", "equation": "PH₃(g) → PH₂* + H*", "surface": "H-covered Ge(001)-2×1: rows of dimers, eight to a cell. Each dangling bond bears H, except at the reacting site. The site is the two atoms of one dimer (Ge and Sn), which are bare. What it costs to uncover a site isn't counted. In the equation, * marks a group on the surface.", "molecules": ["phosphine"], "series": [{"series": "dissociative adsorption, as the site's atoms change (reaction: PH₃(g) → PH₂* + H*; crystal: Ge; face: (001)-2×1; cover of the other sites: H; site: the two atoms of one dimer)", "what_changes": "the site's atoms", "here": "at the two atoms of one dimer (bare Ge and bare Sn)"}, {"series": "dissociative adsorption, as the reaction changes (crystal: Ge; face: (001)-2×1; cover of the other sites: H; at the two atoms of one dimer (bare Ge and bare Sn))", "what_changes": "the reaction", "here": "PH₃(g) → PH₂* + H*"}, {"series": "dissociative adsorption, as the cover of the other sites changes (reaction: PH₃(g) → PH₂* + H*; crystal: Ge; face: (001)-2×1; at the two atoms of one dimer (bare Ge and bare Sn))", "what_changes": "the cover of the other sites", "here": "H"}], "method": {"slab": "The slab has 7 atomic layers, and was built at the bulk's r²SCAN+rVV10 lattice constants. Its lowest two layers are held, as is the underside's ending of H. The top's reconstruction and cover were chosen, and weren't tested against others. For this record DFT relaxed all but the 64 held atoms of the slab's 158 (SnGe₁₁₁H₄₆), in a periodic cell of 16.00 by 16.00 Å at 90° (2.56 nm²) that is 25 Å high.", "dft": "Plane-wave PAW DFT in our DFT code, with a cutoff of 510 eV (around which the plane waves fade out), the single k-point (0.25, 0.25), Gaussian smearing of 0.02 eV and a dipole correction. Each gas is one molecule in a box, at the same cutoff. Structures were converged on r²SCAN+rVV10's own forces, to 0.03 eV/Å unless a doubt says otherwise, by our optimiser, in which a learned potential only chooses the next point. Each energy is then a single point with a search for lower electronic states, magnetic ones included. The values in HSE06-D3(BJ), rev-vdW-DF2 and RPBE are such single points on r²SCAN+rVV10's structures, and not those methods' own minima or saddles. RPBE has no dispersion term, so can put a state that dispersion binds, as it does a large adsorbed molecule, far too high.", "search": "Paths were searched with the potential PET-MAD (PET-MAD-S 1.6, learned from r²SCAN without spin), with D3(BJ) added. From 2 choices of reacting atoms it relaxed 99 poses with the bonds half made, tried to climb from 16 of them to saddles, and drove the bonds from 10 other starts, and found 25 paths, repeats included. The choices were of these sorts: PH₂ goes to the Ge atom and H to the Sn atom; PH₂ goes to the Sn atom and H to the Ge atom. 3 of the lowest paths were then tried in DFT. The record gives one that runs downhill from the gas if there is one, and otherwise the lowest, preferring those without side reactions. Each saddle has a negative curvature in DFT, and was followed down on both sides. A lower path, or another reaction altogether, may exist. Any barrier between the gas and the path's start wasn't searched for in DFT.", "clusters": "A value “on a cluster” is the slab's in HSE06-D3(BJ), plus the named method's less HSE06-D3(BJ)'s on H15Ge8PSn, which is cut from each structure around the reacting atoms, with H on its 12 cut bonds. A gas is its own cluster. Those runs are our DFT code's, all-electron and scalar-relativistic, with the functionals in x2c-TZVPPall with added diffuse functions, and with no counterpoise correction. Whatever the cluster leaves out, such as most of a molecule's binding by dispersion, stays the hybrid's. As a test of the cut, the change from r²SCAN+rVV10 to HSE06-D3(BJ) in the barrier differs by 0.06 eV between cluster and slab, or 6% of that value.", "zero_point_terms": "They are harmonic, from the vibrations of 10 atoms at and around the reacting bonds, with all the others held. Each is for r²SCAN+rVV10's own states, and needn't suit a method whose value is between others.", "warnings": "The optimiser's points go through the program's interface for dynamics, which can warn of a trajectory's energy whenever the search jumps to an unrelated structure. A real change of electronic state at a given structure shows against its single point, and is then listed as a doubt."}, "known_errors": ["This sort of step missed our check against measurements. Against 3 measured activation energies of hydrides' and HCl's sticking on Si(001) and Ge(001), with zero-point terms added and the lowest of our mechanisms for each, r²SCAN+rVV10 was off by 0.33 eV on average (98% of their mean size), and too low in each. On the same structures the error was 0.26 eV (77%) in HSE06-D3(BJ), 0.21 eV (62%) in rev-vdW-DF2, 0.19 eV (57%) in RPBE. An apparent activation energy of sticking is only a rough measure of the saddle's energy from the gas.", "In 94 random steps of this kind, a second search with two to four times the tries found a path more than 0.1 eV lower, or one with no barrier, in 6, where barriers averaged 1.0 eV. Six slower ones hadn't ended, and neither search can find a mechanism that wasn't among its routes.", "On our structures, mostly of non-metals, VASP's single points repeated 133 of r²SCAN+rVV10's barriers to 0.008 eV on average (1% of their mean size), and 159 reaction energies to 0.012 eV (1%). A finer k-mesh moved such values by under 0.01 eV on average (under 1%), and by 0.17 eV at most.", "Energies are electronic ones, extrapolated to no smearing, with no zero-point, thermal or entropy terms and no spin–orbit coupling. They hold for this slab and coverage, and the slab's size wasn't varied for this case."], "reacting_bonds": {"site_and_mechanism": "PH₂ goes to the Ge atom and H to the Sn atom", "bonds_to_form": ["P159–Ge11", "H160–Sn12"], "bonds_to_break": ["P159–H160"]}, "outcome": "One saddle was found on the path.", "values": [{"quantity": "barrier", "definition": "The energy of the saddle less that of the path's start.", "eV": {"r²SCAN+rVV10": 0.98, "HSE06-D3(BJ)": 1.11, "rev-vdW-DF2": 1.03, "RPBE": 1.01, "ωB97M-V on a cluster": 1.36}, "agreement": "The slab's 3 methods with dispersion span 0.13 eV, or 13% of r²SCAN+rVV10's value.", "zero_point_term_to_add_eV": {"r²SCAN+rVV10": -0.12}}, {"quantity": "saddle's energy from the gas", "definition": "The energy of the saddle less that of the reactants apart. It's negative where the saddle lies below the gas's level.", "eV": {"r²SCAN+rVV10": -0.05, "HSE06-D3(BJ)": -0.01, "rev-vdW-DF2": 0.19, "RPBE": 0.59, "ωB97M-V on a cluster": 0.34}, "agreement": "The slab's 3 methods with dispersion disagree on the sign, and span 0.24 eV. RPBE, without dispersion, has the opposite sign to r²SCAN+rVV10. ωB97M-V on a cluster has the opposite sign to r²SCAN+rVV10.", "zero_point_term_to_add_eV": {"r²SCAN+rVV10": -0.03}}, {"quantity": "reverse barrier", "definition": "The energy of the saddle less that of the path's end.", "eV": {"r²SCAN+rVV10": 1.31, "HSE06-D3(BJ)": 1.42, "rev-vdW-DF2": 1.16, "RPBE": 1.2, "ωB97M-V on a cluster": 1.8}, "agreement": "The slab's 3 methods with dispersion span 0.26 eV, or 20% of r²SCAN+rVV10's value.", "zero_point_term_to_add_eV": {"r²SCAN+rVV10": -0.04}}, {"quantity": "adsorption energy", "definition": "The energy of the path's start less that of the reactants apart. It's negative where the gas binds. In that state Ge11–P159 formed already, though none of the step's bonds has parted. Only places near the reacting sites were searched.", "eV": {"r²SCAN+rVV10": -1.02, "HSE06-D3(BJ)": -1.12, "rev-vdW-DF2": -0.85, "RPBE": -0.42, "ωB97M-V on a cluster": -1.03}, "agreement": "The slab's 3 methods with dispersion agree on the sign, and span 0.27 eV, or 26% of r²SCAN+rVV10's value. RPBE, without dispersion, has the same sign as r²SCAN+rVV10.", "zero_point_term_to_add_eV": {"r²SCAN+rVV10": 0.09}}, {"quantity": "reaction energy", "definition": "The energy of the path's end less that of the reactants apart. It's negative where the step releases energy. The product is the minimum in which this path ends, and may not be the lowest.", "eV": {"r²SCAN+rVV10": -1.35, "HSE06-D3(BJ)": -1.43, "rev-vdW-DF2": -0.97, "RPBE": -0.62, "ωB97M-V on a cluster": -1.46}, "agreement": "The slab's 3 methods with dispersion agree on the sign, and span 0.46 eV, or 34% of r²SCAN+rVV10's value. RPBE, without dispersion, has the same sign as r²SCAN+rVV10.", "zero_point_term_to_add_eV": {"r²SCAN+rVV10": 0.01}}, {"quantity": "reaction energy to the lowest product found", "definition": "The same equation's energy, to the lowest product of a separate search over sites and conformers, which a learned potential proposed and DFT relaxed. No path to that product was calculated. This case's series take this value. Its route or site, before it relaxed: PH₂ goes to the Sn atom and H to the Ge atom. In it Ge11 is bonded to H160, Ge23, Ge27 and Sn12; Sn12 is bonded to P159, Ge24, Ge28 and Ge11; P159 is bonded to H161, H162 and Sn12; H160 is bonded to Ge11.", "eV": {"r²SCAN+rVV10": -1.47, "HSE06-D3(BJ)": -1.52, "rev-vdW-DF2": -1.08, "RPBE": -0.79}, "agreement": "The slab's 3 methods with dispersion agree on the sign, and span 0.44 eV, or 30% of r²SCAN+rVV10's value. RPBE, without dispersion, has the same sign as r²SCAN+rVV10."}], "rate_constants": {"about": "log₁₀ of rates in s⁻¹ over one saddle at one site, by harmonic transition-state theory. Each takes its method's energies, and r²SCAN+rVV10's quantum vibrations of the atoms that the zero-point terms cover, with those under 50 cm⁻¹ raised to that. The spread is that of the methods with dispersion. It isn't the whole error, since tunnelling, other paths, anharmonic motion and the other atoms' entropy are left out. None is given where a barrier is too low for the theory, or from a molecule that the method binds by under 3kT. They haven't been checked against measurements, and aren't rates of growth or etching.", "tables": [{"of": "From the gas over the saddle. It's for a free site and an ideal gas at 1 Torr, and holds while adsorbed molecules mostly desorb again. None is given where they would mostly fill the site.", "rates": [{"celsius": 300, "log10_per_second": {"r²SCAN+rVV10": 2.4, "HSE06-D3(BJ)": 2.2, "rev-vdW-DF2": 0.4, "RPBE": -3.1, "ωB97M-V on a cluster": -0.9}, "spread_in_decades": 3.3}, {"celsius": 400, "log10_per_second": {"r²SCAN+rVV10": 2.4, "HSE06-D3(BJ)": 2.2, "rev-vdW-DF2": 0.7, "RPBE": -2.3, "ωB97M-V on a cluster": -0.4}, "spread_in_decades": 2.8}, {"celsius": 500, "log10_per_second": {"r²SCAN+rVV10": 2.4, "HSE06-D3(BJ)": 2.2, "rev-vdW-DF2": 0.9, "RPBE": -1.7, "ωB97M-V on a cluster": -0.1}, "spread_in_decades": 2.5}]}, {"of": "From the path's start over the saddle. The molecule can desorb instead, so this doesn't rank gases by how readily they react.", "rates": [{"celsius": 300, "log10_per_second": {"r²SCAN+rVV10": 4.5, "HSE06-D3(BJ)": 3.3, "rev-vdW-DF2": 4.0, "RPBE": 4.2, "ωB97M-V on a cluster": 1.1}, "spread_in_decades": 3.4}, {"celsius": 400, "log10_per_second": {"r²SCAN+rVV10": 5.6, "HSE06-D3(BJ)": 4.6, "rev-vdW-DF2": 5.2, "RPBE": 5.4, "ωB97M-V on a cluster": 2.7}, "spread_in_decades": 2.9}, {"celsius": 500, "log10_per_second": {"r²SCAN+rVV10": 6.5, "HSE06-D3(BJ)": 5.6, "rev-vdW-DF2": 6.1, "RPBE": 6.3, "ωB97M-V on a cluster": 4.0}, "spread_in_decades": 2.5}]}, {"of": "Backwards from the path's end over the saddle.", "rates": [{"celsius": 300, "log10_per_second": {"r²SCAN+rVV10": 1.3, "HSE06-D3(BJ)": 0.3, "rev-vdW-DF2": 2.6, "RPBE": 2.2, "ωB97M-V on a cluster": -3.0}, "spread_in_decades": 5.6}, {"celsius": 400, "log10_per_second": {"r²SCAN+rVV10": 2.9, "HSE06-D3(BJ)": 2.1, "rev-vdW-DF2": 4.1, "RPBE": 3.7, "ωB97M-V on a cluster": -0.7}, "spread_in_decades": 4.8}, {"celsius": 500, "log10_per_second": {"r²SCAN+rVV10": 4.2, "HSE06-D3(BJ)": 3.4, "rev-vdW-DF2": 5.1, "RPBE": 4.9, "ωB97M-V on a cluster": 1.0}, "spread_in_decades": 4.1}]}]}, "states": {"about": "All of these are r²SCAN+rVV10's, unless a key names another method. An atom's number is its place in the cell, and a bonded neighbour is any atom within about 1.3 times the sum of the covalent radii, which at a saddle can be a mere contact. Energies count from the surface before the step, with any arriving gas far away. An imaginary wavenumber is from DFT's curvature along a direction that the optimiser's model gave, so its size is a lower limit. Stiff vibrations are the harmonic ones above 1300 cm⁻¹, of the atoms around the reacting bonds alone. Bader's charges are left out where their basins were doubtful, and on a slab with covalent bonds between like atoms, where their signs can mislead. Löwdin's are on another scale, and are too positive by the electrons that their orbitals miss, as their mean shows. A slab's gap and edges are those of the whole thin slab at its k-points, surface states and underside included, so they aren't the material's own. Those points omit Γ, so they can overstate even the slab's gap, and serve only to compare states. Where a molecule has no bound empty level, its LUMO is a state of its box. The dipole is the whole cell's, and is positive where its positive end is on top.", "in_order": [{"state": "the surface before the step", "is": "a minimum", "bonded_neighbours_Å": {"Ge11": "Ge23 2.43, Ge27 2.43, Sn12 2.73", "Sn12": "Ge28 2.71, Ge24 2.71, Ge11 2.73"}, "loewdin_charges_e": {"Ge11": 0.16, "Sn12": 0.08, "mean of all atoms": 0.03}, "gap_eV": {"r²SCAN+rVV10": 1.06, "HSE06-D3(BJ)": 1.44}, "band_edges_from_the_vacuum_eV": {"r²SCAN+rVV10": {"highest_filled": -5.06, "lowest_empty": -4.01}, "HSE06-D3(BJ)": {"highest_filled": -5.22, "lowest_empty": -3.78}}, "dipole_e_Å": 0.17}, {"state": "the arriving gas", "is": "a molecule of PH₃", "lengths_Å": {"P159–H160": 1.42}, "stiff_vibrations_per_cm": [2395, 2403, 2405], "bonded_neighbours_Å": {"P159": "H160 1.42, H161 1.42, H162 1.42", "H160": "P159 1.42"}, "loewdin_charges_e": {"P159": 0.06, "H160": 0.04, "mean of all atoms": 0.05}, "homo_lumo_gap_eV": {"r²SCAN+rVV10": 6.77, "HSE06-D3(BJ)": 6.92}}, {"state": "the path's start", "is": "a minimum", "energy_eV": -1.02, "lengths_Å": {"P159–Ge11": 2.38, "H160–Sn12": 4.57, "P159–H160": 1.41}, "stiff_vibrations_per_cm": [2403, 2446, 2459], "bonded_neighbours_Å": {"Ge11": "P159 2.38, Ge23 2.46, Ge27 2.46, Sn12 2.78", "Sn12": "Ge28 2.71, Ge24 2.71, Ge11 2.78", "P159": "H160 1.41, H162 1.41, H161 1.41, Ge11 2.38", "H160": "P159 1.41"}, "loewdin_charges_e": {"Ge11": -0.02, "Sn12": 0.04, "P159": 0.45, "H160": 0.07, "mean of all atoms": 0.03}, "gap_eV": {"r²SCAN+rVV10": 1.71, "HSE06-D3(BJ)": 2.09}, "dipole_e_Å": 0.62}, {"state": "the saddle", "is": "a saddle", "energy_eV": -0.05, "lengths_Å": {"P159–Ge11": 2.35, "H160–Sn12": 2.1, "P159–H160": 1.68}, "angles_deg": {"H160–P159–Ge11": 86, "P159–H160–Sn12": 121}, "imaginary_wavenumber_per_cm": 819, "stiff_vibrations_per_cm": [2255, 2445], "bonded_neighbours_Å": {"Ge11": "P159 2.35, Ge27 2.43, Ge23 2.43, Sn12 2.71", "Sn12": "H160 2.10, Ge24 2.65, Ge28 2.65, Ge11 2.71", "P159": "H162 1.41, H161 1.43, H160 1.68, Ge11 2.35", "H160": "P159 1.68, Sn12 2.10"}, "loewdin_charges_e": {"Ge11": -0.02, "Sn12": 0.1, "P159": 0.21, "H160": 0.03, "mean of all atoms": 0.03}, "gap_eV": {"r²SCAN+rVV10": 1.74, "HSE06-D3(BJ)": 2.12}, "dipole_e_Å": 0.42}, {"state": "the path's end", "is": "a minimum", "energy_eV": -1.35, "lengths_Å": {"P159–Ge11": 2.34, "H160–Sn12": 1.72, "P159–H160": 4.27}, "stiff_vibrations_per_cm": [1847, 2360, 2370], "bonded_neighbours_Å": {"Ge11": "P159 2.34, Ge27 2.45, Ge23 2.45, Sn12 2.67", "Sn12": "H160 1.72, Ge24 2.61, Ge28 2.61, Ge11 2.67", "P159": "H162 1.42, H161 1.42, Ge11 2.34", "H160": "Sn12 1.72"}, "loewdin_charges_e": {"Ge11": 0.03, "Sn12": 0.33, "P159": 0.01, "H160": -0.07, "mean of all atoms": 0.03}, "gap_eV": {"r²SCAN+rVV10": 1.78, "HSE06-D3(BJ)": 2.17}, "dipole_e_Å": 0.14}]}, "structures": {"about": "Positions in Å of the reacting groups and the atoms that hold them, with the vacuum along +z. The slab is periodic in its plane, so two bonded atoms may be printed a cell apart. The minima and saddles are r²SCAN+rVV10's.", "the path's start": "Ge11 8.87 8.00 15.20; Sn12 11.53 8.00 16.01; Ge23 8.11 5.97 14.04; Ge24 11.90 6.07 14.15; Ge27 8.11 10.03 14.04; Ge28 11.90 9.93 14.15; P159 7.43 8.02 17.11; H160 7.56 6.96 18.02; H161 6.04 8.02 16.88; H162 7.56 9.13 17.97", "the saddle": "Ge11 8.75 8.00 15.21; Sn12 11.40 7.99 15.74; Ge23 8.09 5.95 14.07; Ge24 11.91 5.98 14.11; Ge27 8.08 10.04 14.08; Ge28 11.92 10.02 14.12; P159 8.66 7.93 17.56; H160 10.31 7.67 17.51; H161 7.43 7.63 18.24; H162 8.76 9.29 17.91", "the path's end": "Ge11 8.60 8.01 15.40; Sn12 11.27 8.00 15.54; Ge23 8.11 6.00 14.08; Ge24 11.91 5.93 14.08; Ge27 8.10 10.00 14.07; Ge28 11.91 10.07 14.08; P159 7.60 7.89 17.51; H160 11.86 7.99 17.16; H161 6.31 8.24 17.03; H162 7.92 9.23 17.84"}, "run_times": ["relaxations with the learned potential PET-MAD and D3(BJ) (158 atoms): 48 s on 8 vCPUs (AMD EPYC).", "r²SCAN+rVV10 relaxation in our DFT code, with the learned potential PET-MAD choosing the steps, 9 runs (158 to 162 atoms): 89 to 351 s each on 16 vCPUs (AMD EPYC, Intel Xeon).", "r²SCAN+rVV10 single point in our DFT code, with a search for lower electronic states, 12 runs (158 to 162 atoms): 179 to 741 s each on 16 vCPUs (AMD EPYC, AMD EPYC 9755, Intel Xeon).", "search for the step's paths with the learned potential PET-MAD and D3(BJ) (162 atoms): 3,086 s on 16 vCPUs (Intel Xeon).", "r²SCAN+rVV10 relaxation of a molecule in our DFT code, with the learned potential PET-MAD choosing the steps, 2 runs (4 atoms): 12 to 22 s each on 8 vCPUs (AMD EPYC).", "r²SCAN+rVV10 single point of a molecule in our DFT code, with a search for lower electronic states (4 atoms): 16 s on 8 vCPUs (AMD EPYC).", "r²SCAN+rVV10 search for saddles and their ends in our DFT code, with the learned potential PET-MAD choosing the steps (162 atoms): 3,293 s on 16 vCPUs (Intel Xeon).", "search for the lowest product with the learned potential PET-MAD and D3(BJ) (162 atoms): 399 s on 16 vCPUs (Intel Xeon).", "rev-vdW-DF2 single point in our DFT code, with a search for lower electronic states, 2 runs (158 to 162 atoms): 152 to 492 s each on 16 vCPUs (AMD EPYC, Intel Xeon).", "RPBE single point in our DFT code, with a search for lower electronic states, 2 runs (158 to 162 atoms): 189 to 522 s each on 16 vCPUs (AMD EPYC, Intel Xeon).", "HSE06-D3(BJ) single point in our DFT code, with a search for lower electronic states, 2 runs (158 to 162 atoms): 40 to 45 s each on one H100.", "ωB97M-V single point in our DFT code, with a search for lower electronic states (162 atoms): 109 s on one H100.", "rev-vdW-DF2 single point of a molecule in our DFT code, with a search for lower electronic states (4 atoms): 9 s on 8 vCPUs (AMD EPYC).", "RPBE single point of a molecule in our DFT code, with a search for lower electronic states (4 atoms): 6 s on 8 vCPUs (AMD EPYC).", "HSE06-D3(BJ) single point of a molecule in our DFT code, with a search for lower electronic states (4 atoms): 10 s on 8 vCPUs (AMD EPYC).", "rev-vdW-DF2 single points on 3 structures in our DFT code, with a search for lower electronic states (162 atoms): 1,738 s on 16 vCPUs (Intel Xeon).", "RPBE single points on 3 structures in our DFT code, with a search for lower electronic states (162 atoms): 1,088 s on 16 vCPUs (Intel Xeon).", "HSE06-D3(BJ) single points on 3 structures in our DFT code, with a search for lower electronic states (162 atoms): 115 s on one H100.", "r²SCAN+rVV10 force constants by finite differences in our DFT code, 4 runs (158 to 162 atoms): 2,272 to 5,298 s each on 16 vCPUs (Intel Xeon, Intel Xeon Platinum 8375C).", "r²SCAN+rVV10 force constants by finite differences in our DFT code (4 atoms): 36 s on 8 vCPUs (AMD EPYC).", "single points of a molecule or a capped cluster in HSE06-D3(BJ), ωB97M-V, r²SCAN+rVV10, in a triple-zeta basis, in our DFT code, 2 runs (4 to 21 atoms): 3 to 40 s each on 8 vCPUs (AMD EPYC).", "single points of a molecule or a capped cluster in HSE06-D3(BJ), ωB97M-V, r²SCAN+rVV10, in a triple-zeta basis, in our DFT code, 3 runs (25 atoms): 35 to 57 s each on 16 vCPUs (AMD EPYC, Intel Xeon)."]}